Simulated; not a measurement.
{"formula": "NbSbO4", "space_group": "Pna2_1", "property": "point defect", "of": {"defect": "F on O's site", "site": ["O", "4a", 0.0768, 0.7025, 0.4361]}, "method": {"name": "r²SCAN supercell at one k-point, searched from several starting structures in PBEsol, relaxed in VASP, given its energies by single points in our DFT code, corrected for its size, and set against HSE06's band edges", "program": "VASP 6.6.1 for the supercells' structures, with our DFT code for their energies, our DFT code for the band edges and the permittivity, and pydefect 0.10.1 for the correction", "known_error": "Twenty donors' levels were 0.15 eV from measured ones on average, but the seven deeper than 0.1 eV were 0.4 off and the worst 1.4; formation energies were 0.5 eV off for Schottky and Frenkel pairs, nearly all in halides, and a like calculation of neutral oxygen vacancies was 0.8 eV off. All those tests but the oxygen vacancies' had VASP's energies for the supercells, and not our DFT code's. The cells weren't relaxed again in our DFT code, which would usually change the energies only slightly."}, "notes": ["Only the nearest neighbours are listed, so longer bonds may be left out. In such a compound of Nb, HSE06's gap may be too wide as well as too narrow, and the levels' depths err with it. The edges' error also passes into the formation energies of charged states, and of those with a shallow or localised carrier.", "The remaining notes are on the crystal's structure and ground state.", "The gap in r²SCAN is typically 20 to 30% too narrow, by our tests."], "caution": "Some of these results are doubtful; see the notes after them.", "values": {"host_band_gap_eV": 3.73, "stable_charges": [1], "further_charges_may_be_stable": true, "transition_levels": [], "formation_energy_with_fermi_level_at_valence_band_top_eV": {"+1": -2.41}, "formation_energy_with_fermi_level_in_mid_gap_eV": -0.54, "growth_for_these_energies": {"favours_the_defect": "most", "chemical_potentials_from_elements_at_0_K_eV": {"F": -3.34, "O": -2.38}, "in_equilibrium_with": ["elemental Sb", "solid NbO₂F from our own calculations", "solid Sb₃O₂F₅ from the Materials Project"]}}, "structure": {"cell": {"a": 5.567, "b": 4.93, "c": 11.915}, "sites": [["Nb", "4a", 0.1066, 0.014, 0], ["Sb", "4a", 0.0405, 0.4521, 0.253], ["O", "4a", 0.0768, 0.7025, 0.4361], ["O", "4a", 0.138, 0.2188, 0.5373], ["O", "4a", 0.1474, 0.8343, 0.8359], ["O", "4a", 0.1729, 0.1667, 0.1462]], "relaxed_in": "r²SCAN", "starting_structure": "a measured one from the Crystallography Open Database"}, "ground_state": {"method": "r²SCAN", "program": "our DFT code", "energy_above_hull_meV_per_atom": 0, "magnetic_order": "none"}, "notes_on_the_results": {"notes": ["Charges from +1 to −1 were calculated, in a supercell of 96 atoms whose images lie 11.1 Å apart. There, at one mean-value k-point, away from Γ, VASP relaxed twelve defect structures with PBEsol, and then, with r²SCAN, the best at each charge that the defect held. A relaxation stops, often at its first step in the second functional, once it is predicted to gain under 4 meV more in the first or 8 meV in the second, and that gain is counted. One that runs out of steps may have up to 50 meV left. The size correction (after Kumagai and Oba) uses a static permittivity of 28 to 127 by axis. Of three sites it is on the one that is lowest at a charge of +1, by 0.37 and 0.68 eV in PBEsol. Its other charges were started only there, and on another site its levels may differ. Of the four sites that O has, only three were calculated.", "Aligned by the mean electrostatic potential, HSE06's valence-band top lies 0.42 eV below r²SCAN's, and its conduction-band bottom 0.38 eV above r²SCAN's, whose gap is 2.92 eV with the supercell's settings. These values leave out spin–orbit coupling, which narrows the ground state's gap by 0.02 eV. Unless it is said below, a deep level stays put while those edges move, so its depth changes by that edge's shift.", "The formation energies and levels are from single points in our DFT code with r²SCAN, at the same k-point, on the structures that VASP relaxed: the perfect cell's and the defect's at charges of +1, 0 and −1, and also as the trapped electron distorts it. The elements' energies are our DFT code's too, as the chemical potentials are. The structures, the spins, the orbitals that decide which states count and the relaxation that follows a capture are VASP's. So are r²SCAN's own gap and band edges above, and the energy by which the perfect crystal traps a carrier, which therefore compares only roughly with the energies here.", "It isn't known whether the defect can turn negative.", "At a charge of +1, it has 2 Nb at 2.13 to 2.23 Å, where O had 2 Nb at 1.89 to 2.13 Å. At a charge of 0 the defect has the localised electron. 56% of its orbital is on one Nb, with 15% on another Nb nearby. The first Nb's 5 bonds to O, of 1.82 to 2.14 Å, change by between −0.03 and +0.12 Å, and its bond to F, of 2.23 Å, hardly changes. Another bond of 2.42 Å, between one O and one Sb, shortens by 0.16 Å.", "The following capture's numbers are only for information, and aren't settled, since the energy of one of its two charges isn't. At a charge of 0 the defect can capture a hole from the valence-band top, which frees 3.39 eV. The atoms then move, by 2.0 amu^½ Å in mass-weighted distance, and give 0.57 eV to phonons, so the emission peaks at 2.82 eV. Of that relaxation, 0.26 eV is the correction for the cell's size, mostly for the ions' polarisation beyond it. The motion and its forces are only those within the cell. By the forces that set off that motion, the phonons' mean energy is 76 meV, and so the Huang–Rhys factor is 7.5. That makes the band 0.49 eV wide at half its height in the cold, and 0.52 eV at 300 K. The two states' parabolas cross 3.5 eV up, which is the classical barrier to capture without light. Any error in HSE06's gap passes into these energies.", "At a charge of −1 the extra electrons spread widely from each of the search's usual starting structures that settled in PBEsol, whose conduction band lies too low. So four distorted starting structures were relaxed again at a k-point where that band lies 0.08 eV higher. None gave a settled structure with those electrons localised in the gap. A DX centre isn't ruled out.", "An electron traps itself beside it by 0.42 eV, and in the perfect crystal by 0.38 eV, both by VASP, so the defect hardly binds it, and the energy and levels at a charge of 0 aren't counted.", "These numbers aren't settled, and are only for information. With the Fermi level at the valence-band top, the formation energy came out at 0.99 eV at a charge of 0 and 4.81 eV at −1. A localised carrier's energy is from an orbital of the distorted cell without it, and moves with its band edge from r²SCAN to HSE06. Counted from the valence-band top, the runs put the level (+1/0) at 3.39 eV.", "F₂ and O₂ are taken as no richer than at 1000 K and 1 bar, and all else is at 0 K. With the Fermi level less than 2.41 eV above the valence-band top its energy is below zero, so it would form until it had pushed the Fermi level back."]}, "run_times": {"this_property": ["Our DFT code, r²SCAN single point (24 atoms, 24 k-points): 15 s on 4 vCPUs (AMD EPYC).", "Our DFT code, HSE06 single point (24 atoms, 24 k-points): 84 s on 16 vCPUs (AMD EPYC).", "Our DFT code, HSE06 single point with band energies (24 atoms, 24 k-points, bands at 1 k-point): 95 s on 16 vCPUs (AMD EPYC).", "Our DFT code, r²SCAN single point with band energies (24 atoms, 64 k-points, bands at 4 k-points): 27 s on 4 vCPUs (AMD EPYC).", "Our DFT code, r²SCAN DFPT Γ-point phonons, permittivity and Born charges with their ground state (24 atoms, 24 k-points, further k-points of its own for the field's response): 3.2 min on 16 vCPUs (Intel Xeon).", "Our DFT code, r²SCAN DFPT Γ-point phonons with their ground state (24 atoms, 120 k-points): 7.3 min on 16 vCPUs (Intel Xeon).", "pydefect, finite-size charge corrections, 16 runs: 2 to 4 s each on 4 vCPUs (AMD EPYC), summing to 45 s.", "Our DFT code, r²SCAN single point, 5 runs (96 atoms, 1 k-point): from 42 s to 2.1 min (both of those: charged cell) on 4 vCPUs (Intel Xeon), summing to 6.8 min.", "Our DFT code, r²SCAN single point with band energies (24 atoms, 64 k-points, bands at 14 k-points): 46 s on 4 vCPUs (Intel Xeon).", "Its runs, timed or not, include those on the perfect crystal, and any on an element, but not those behind its hull of competing phases."]}}